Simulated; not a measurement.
{"formula": "Ta4GaC2As", "space_group": "P-6m2", "property": "relaxed structure and formation energy", "method": {"name": "r²SCAN", "program": "dft", "known_error": "On alloys and other crystals with few anions or none in our tests, it missed measured formation enthalpies by 0.05 eV per atom and volumes by 1.5% on average. Its competing phases and elements may have used any of our builds. Put on one zero, their energies agreed within 0.13 meV per atom in nine of ten, but about one magnetic run in fifty ended in another state."}, "notes": ["A learned potential took the relaxation's first steps, and DFT finished it. No distortion of lower symmetry was looked for, except any that an order of spins or orbitals brings, so the crystal may be unstable against one.", "The values with spin–orbit coupling rest on a further run, with no atom moved. All the others leave it out.", "The hull is built from a list of measured and predicted phases of these elements, in the same method. Most of those were relaxed by a learned potential and then loosely by DFT, which in a few left the potential's cell as it was.", "In our tests the cohesive energies of 22 transition metals missed by 0.4 eV per atom on average, and a compound carries its elements' errors in proportion.", "The states at the Fermi level are averaged over about 0.1 eV.", "A label such as Ta1 counts that element's sites, in the structure's order.", "Our list of phases has no other structure of this formula, so none was compared."], "values": {"formation_energy_eV_per_atom": -0.601, "energy_above_hull_meV_per_atom": 38, "cohesive_energy_eV_per_atom": 7.2, "band_gap_eV": 0.0, "states_at_fermi_level_per_eV_per_atom": 0.28, "unenhanced_sommerfeld_coefficient_mJ_per_K2_per_mol_of_atoms": 0.66, "density_g_per_cm3": 13.04, "volume_Å3_per_atom": 14.21, "magnetic_order": "none", "formation_energy_with_spin_orbit_eV_per_atom": -0.599, "band_gap_with_spin_orbit_eV": 0.0, "states_at_fermi_level_with_spin_orbit_per_eV_per_atom": 0.28, "dimensions_of_bonding": 3, "is_polar": false, "nearest_neighbours_Å": {"Ta–C": 2.19, "Ta–As": 2.64, "Ta–Ga": 2.79}, "neighbours": {"Ta1": "3 C at 2.21 Å, 3 As at 2.64 Å and 9 Ta (3 at 2.98 and 6 at 3.24 Å) [TaC₃As₃ octahedron, angles 76 to 94°]", "Ta2": "3 C at 2.19 Å, 3 Ga at 2.79 Å and 9 Ta (3 at 2.98 and 6 at 3.24 Å)", "Ga": "6 Ta at 2.79 Å and 6 Ga at 3.24 Å", "C": "6 Ta (3 at 2.19 and 3 at 2.21 Å)", "As": "6 Ta at 2.64 Å"}, "lowest_mixture_of_other_formulas": [{"formula": "Ta3GaC2", "space_group": "P6_3/mmc", "share_of_atoms": 0.75, "formation_energy_eV_per_atom": -0.64, "structure_is_by_analogy": true}, {"formula": "TaAs", "space_group": "I4_1md", "share_of_atoms": 0.25, "formation_energy_eV_per_atom": -0.636, "structure_is_from": "the Materials Project"}], "energy_above_that_mixture_meV_per_atom": 38}, "structure": {"cell": {"a": 3.241, "c": 12.495}, "sites": [["Ta", "2g", 0, 0, 0.3508], ["Ta", "2h", "1/3", "2/3", 0.1656], ["Ga", "1a", 0, 0, 0], ["C", "2i", "2/3", "1/3", 0.2568], ["As", "1d", "1/3", "2/3", 0.5]], "relaxed_in": "r²SCAN", "before_relaxation": {"source": "a calculated one from the Open Quantum Materials Database", "space_group": "P-6m2", "cell": {"a": 3.241, "c": 12.687}, "sites": [["Ta", "2g", 0, 0, 0.3506], ["Ta", "2h", "1/3", "2/3", 0.1665], ["Ga", "1a", 0, 0, 0], ["C", "2i", "2/3", "1/3", 0.257], ["As", "1d", "1/3", "2/3", 0.5]]}}, "notes_on_the_results": {"notes": ["Through its 3 C and 3 As, Ta1 shares a face with 1 Ta, edges with 9 Ta, and corners with 9 Ta (Ta–C/As–Ta 139 to 179°). Through its 3 C, Ta2 shares edges with 3 Ta, and corners with 9 Ta (Ta–C–Ta 95 to 179°). That count leaves out Ga.", "The formation energy is relative to bcc Ta, α-Ga, graphite and black As (not its usual form).", "No lower state came from starting with parallel spins."]}, "run_times": {"relaxation_and_ground_state": ["The learned potential PET-MAD, first guess at the structure, which DFT may not use (8 atoms): 16 s on 4 vCPUs (AMD EPYC).", "r²SCAN single point, 5 runs (8 atoms): from 9 s (363 k-points, light settings) to 18 s (900 k-points) on 4 vCPUs (AMD EPYC), summing to 68 s.", "r²SCAN relaxation (8 atoms, 432 k-points, 6 steps): 20 s on 4 vCPUs (AMD EPYC).", "r²SCAN single point with band energies (8 atoms, 576 k-points, bands at 184 k-points): 30 s on 4 vCPUs (AMD EPYC).", "r²SCAN single point with density of states (8 atoms, 243 k-points, 1,944-point k-mesh for the density of states): 23 s on 4 vCPUs (AMD EPYC).", "r²SCAN+SOC single point with density of states (8 atoms, 243 k-points, 1,944-point k-mesh for the density of states): 19 s on 16 vCPUs (AMD EPYC).", "Together these used 16 vCPU-minutes."]}}